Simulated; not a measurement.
{"formula": "LiNiPO4", "space_group": "Pnma", "property": "the optical frequencies, with the atoms that move in each", "method": {"name": "lattice dynamics at Γ, starting from the crystal as relaxed in PBE+U (U = 6.2 eV on Ni)", "program": "our DFT code", "run_in": "PBE+U", "as_run": ["Our DFT code calculated the vibrations at Γ by perturbation theory in PBE+U, for the relaxed crystal, in its magnetic order."], "in_general": "The harmonic frequencies at the zone centre of the primitive cell are calculated in the ground state's own method and magnetic order, for a metal or an insulator. They leave out the longitudinal shift, anharmonicity and the rest of the zone, so they can't show that a crystal is stable. Against 15 or more crystals' measurements, r²SCAN's and HSE06's highest frequency was typically 2 or 3% off, more if soft. Our DFT code gives the force constants, or VASP the forces on displaced atoms, from which our own scripts take them. The scripts impose the crystal's symmetry and the acoustic sum rule, and find the modes."}, "notes": ["Our DFT code calculated the vibrations at Γ by perturbation theory in PBE+U, for the relaxed crystal, in its magnetic order."], "structure": {"cell": {"a": 10.207, "b": 5.945, "c": 4.74}, "sites": [["Li", "4a", 0, 0, 0], ["Ni", "4c", 0.2242, 0.25, 0.4829], ["P", "4c", 0.4062, 0.25, 0.9169], ["O", "4c", 0.0483, 0.25, 0.7026], ["O", "4c", 0.4009, 0.25, 0.2409], ["O", "8d", 0.1646, 0.5428, 0.2755]], "relaxed_in": "PBE+U (U = 6.2 eV on Ni)", "starting_structure": "a measured one from the Crystallography Open Database"}, "values": {"lowest_optical_vibration_at_Γ_in_cm⁻¹": 104, "highest_vibration_at_Γ_without_the_longitudinal_shift_in_cm⁻¹": 1092}, "notes_on_the_results": {"notes": ["Optical vibrations at Γ in cm⁻¹, each with the element that has the largest share of its kinetic energy: 104 (54% Ni), 113 (61% Ni), 115 (41% O), 148 (50% O), 159 (74% Ni), 162 (65% O), 164 (68% Ni), 169 (46% O), 177 (84% O), 178 (82% Ni), 179 (38% O), 180 (80% Li), 181 (95% Li), 181 (57% Ni), 185 (85% Ni), 187 (40% Li), 207 (35% O), 215 (59% Li), 216 (53% Li), 222 (45% O), 226 (83% O), 234 (81% O), 235 (60% O), 236 (40% Li), 238 (54% O), 239 (64% O), 240 (50% Li), 260 (59% O), 261 (44% O), 279 (46% O), 283 (92% O), 287 (63% Li), 289 (50% Li), 291 (45% Ni), 297 (93% O), 300 (94% O), 302 (65% O), 321 (83% O), 328 (91% O), 338 (48% Li), 338 (56% O), 394 (98% O), 404 (75% Li), 405 (75% Li), 410 (98% O), 426 (88% O), 432 (97% O), 433 (85% O), 442 (98% O), 457 (83% Li), 463 (65% O), 478 (50% O), 488 (97% O), 512 (67% O), 513 (66% O), 542 (67% O), 543 (78% O), 545 (79% O), 553 (82% O), 553 (82% O), 562 (79% O), 602 (77% O), 606 (67% O), 618 (79% O), 619 (69% O), 889 (98% O), 890 (99% O), 894 (98% O), 894 (98% O), 895 (59% O), 902 (57% O), 926 (57% O), 933 (56% O), 958 (58% O), 970 (58% O), 979 (60% O), 1022 (56% O), 1023 (57% O), 1038 (57% O), 1050 (54% O), 1092 (56% O). In a polar crystal these are the transverse frequencies.", "Each element's frequency in cm⁻¹, if one of its atoms moved in every primitive cell, all in step, with the other atoms held, as a root mean square over sites and directions: Li 332, Ni 209, P 704 and O 566. The root mean square of all the frequencies at Γ, with the three acoustic ones as zero, is 525 cm⁻¹."]}, "run_times": {"this_calculation": ["Our DFT code, PBE+U DFPT Γ-point phonons with their ground state (28 atoms, 36 k-points, spin-polarised): 28 min on 16 vCPUs (Intel Xeon)."]}}